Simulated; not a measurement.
{"formula": "C8H18Si2", "space_group": "P2_1/c", "property": "electric field gradients and quadrupole couplings", "method": {"name": "r²SCAN+rVV10", "program": "dft", "known_error": "In our tests on 74 crystals, 83 quadrupole couplings of various elements lay typically 10% from the measured ones, and within 25% four times in five, though small ones can be far off."}, "notes": ["The gradients are for atoms at rest. Vzz is the tensor's principal value of largest size. A coupling is the size of eQVzz/h, for the isotope's tabulated quadrupole moment Q (Stone, IAEA, INDC(NDS)-0833, 2021). A site's number counts its element's sites in the structure's order.", "Our tests had no ²H. Where water or a CH₃, NH₃ or NH₄ group turns, a measured coupling is an average, and can be far smaller.", "The remaining notes are on the crystal's structure and ground state.", "In a crystal of molecules, the gap in r²SCAN+rVV10 was typically 35 to 45% narrower than by G₀W₀ in our tests."], "values": {"sites": {"Si": {"Vzz_1e21_V_per_m2": 3.11, "asymmetry": 0.08}, "C1": {"Vzz_1e21_V_per_m2": -4.25, "asymmetry": 0.01}, "C2": {"Vzz_1e21_V_per_m2": -0.97, "asymmetry": 0.17}, "C3": {"Vzz_1e21_V_per_m2": -1.02, "asymmetry": 0.16}, "C4": {"Vzz_1e21_V_per_m2": -0.97, "asymmetry": 0.03}, "H1": {"Vzz_1e21_V_per_m2": 2.82, "asymmetry": 0.02, "Vzz_axis": "towards a neighbouring C", "isotope": "2H", "quadrupole_coupling_size_MHz": 0.195, "highest_NQR_line_MHz": 0.147}, "H2": {"Vzz_1e21_V_per_m2": 2.88, "asymmetry": 0.02, "Vzz_axis": "towards a neighbouring C", "isotope": "2H", "quadrupole_coupling_size_MHz": 0.199, "highest_NQR_line_MHz": 0.151}, "H3": {"Vzz_1e21_V_per_m2": 2.88, "asymmetry": 0.03, "Vzz_axis": "towards a neighbouring C", "isotope": "2H", "quadrupole_coupling_size_MHz": 0.199, "highest_NQR_line_MHz": 0.15}, "H4": {"Vzz_1e21_V_per_m2": 2.87, "asymmetry": 0.02, "Vzz_axis": "towards a neighbouring C", "isotope": "2H", "quadrupole_coupling_size_MHz": 0.198, "highest_NQR_line_MHz": 0.15}, "H5": {"Vzz_1e21_V_per_m2": 2.9, "asymmetry": 0.03, "Vzz_axis": "towards a neighbouring C", "isotope": "2H", "quadrupole_coupling_size_MHz": 0.2, "highest_NQR_line_MHz": 0.152}, "H6": {"Vzz_1e21_V_per_m2": 2.83, "asymmetry": 0.03, "Vzz_axis": "towards a neighbouring C", "isotope": "2H", "quadrupole_coupling_size_MHz": 0.196, "highest_NQR_line_MHz": 0.148}, "H7": {"Vzz_1e21_V_per_m2": 2.86, "asymmetry": 0.03, "Vzz_axis": "towards a neighbouring C", "isotope": "2H", "quadrupole_coupling_size_MHz": 0.198, "highest_NQR_line_MHz": 0.15}, "H8": {"Vzz_1e21_V_per_m2": 2.86, "asymmetry": 0.03, "Vzz_axis": "towards a neighbouring C", "isotope": "2H", "quadrupole_coupling_size_MHz": 0.197, "highest_NQR_line_MHz": 0.149}, "H9": {"Vzz_1e21_V_per_m2": 2.82, "asymmetry": 0.02, "Vzz_axis": "towards a neighbouring C", "isotope": "2H", "quadrupole_coupling_size_MHz": 0.195, "highest_NQR_line_MHz": 0.147}}}, "structure": {"cell": {"a": 5.949, "b": 10.206, "c": 9.444, "beta": 105.52}, "sites": [["Si", "4e", 0.1177, 0.1162, 0.3044], ["C", "4e", 0.0295, 0.0289, 0.4512], ["C", "4e", 0.1513, 0.6567, 0.3435], ["C", "4e", 0.2696, 0.2296, 0.8825], ["C", "4e", 0.3191, 0.0073, 0.2373], ["H", "4e", 0.1118, 0.7265, 0.4213], ["H", "4e", 0.1587, 0.1692, 0.9315], ["H", "4e", 0.2311, 0.5697, 0.4036], ["H", "4e", 0.2807, 0.7022, 0.296], ["H", "4e", 0.2349, 0.5851, 0.6952], ["H", "4e", 0.3127, 0.1719, 0.7957], ["H", "4e", 0.3763, 0.0542, 0.149], ["H", "4e", 0.4313, 0.2503, 0.4669], ["H", "4e", 0.475, 0.5148, 0.8259]], "relaxed_in": "r²SCAN+rVV10", "starting_structure": "a measured one from the Crystallography Open Database"}, "ground_state": {"method": "r²SCAN+rVV10", "program": "dft", "energy_above_hull_meV_per_atom": 106, "magnetic_order": "none"}, "notes_on_the_results": {"notes": ["The remaining notes are on the crystal's structure and ground state.", "Its volume ends 5% smaller than in the measured structure from which it began. The calculation leaves out thermal and zero-point expansion."]}, "run_times": {"this_property": ["r²SCAN+rVV10 single point with electric field gradients (56 atoms, 72 k-points): 12 s on 16 vCPUs (AMD EPYC)."]}}